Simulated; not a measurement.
{"formula": "(NH4)2S2O5", "space_group": "Pnma", "property": "relaxed structure and formation energy", "method": {"name": "r²SCAN+rVV10", "program": "dft", "known_error": "On molecular and organic crystals with hydrogen in our tests, none with a Hubbard U, it put 14 formation energies 0.1 eV per atom below their measured enthalpies, and made volumes 5% too small, on average. Its competing phases and elements may have used any of our builds. Put on one zero, their energies agreed within 0.13 meV per atom in nine of ten, but about one magnetic run in fifty ended in another state."}, "notes": ["The hull is built from a list of measured and predicted phases of these elements, in the same method. Most of those were relaxed by a learned potential and then loosely by DFT, which in a few left the potential's cell as it was.", "The formation energy leaves out zero-point energy, which matters with so much hydrogen, and in our tests those of compounds rich in N–H bonds lay 0.06 to 0.19 eV per atom below their measured enthalpies.", "The cohesive energy is relative to free atoms, and not to free molecules.", "A label such as N1 counts that element's sites, in the structure's order.", "In a crystal of molecules, the gap in r²SCAN+rVV10 was typically 35 to 45% narrower than by G₀W₀ in our tests."], "structure": {"cell": {"a": 7.318, "b": 5.9, "c": 14.353}, "sites": [["N", "4c", 0.1794, 0.25, 0.0044], ["N", "4c", 0.1796, 0.25, 0.3125], ["H", "4c", 0.0927, 0.25, 0.0603], ["H", "4c", 0.2094, 0.25, 0.3829], ["H", "4c", 0.2985, 0.25, 0.2759], ["H", "4c", 0.3103, 0.25, 0.029], ["H", "8d", 0.1549, 0.1091, 0.9647], ["H", "8d", 0.1039, 0.1089, 0.2979], ["S", "4c", 0.1803, 0.25, 0.5915], ["S", "4c", 0.4126, 0.25, 0.6923], ["O", "4c", 0.2746, 0.25, 0.4999], ["O", "8d", -0.009, 0.5389, 0.1601], ["O", "8d", 0.0756, 0.0417, 0.6077]], "relaxed_in": "r²SCAN+rVV10", "before_relaxation": {"source": "a measured one from the Crystallography Open Database", "space_group": "Pnma", "cell": {"a": 7.133, "b": 6.085, "c": 15.062}, "sites": [["N", "4c", 0.1942, 0.25, 0.0001], ["N", "4c", 0.2011, 0.25, 0.3125], ["H", "4c", 0.13, 0.25, 0.04], ["H", "4c", 0.14, 0.25, 0.36], ["H", "4c", 0.3, 0.25, 0.33], ["H", "4c", 0.32, 0.25, 0.01], ["H", "8d", 0.17, 0.13, 0.97], ["H", "8d", 0.18, 0.13, 0.29], ["S", "4c", 0.1685, 0.25, 0.5939], ["S", "4c", 0.3924, 0.25, 0.6915], ["O", "4c", 0.2632, 0.25, 0.5082], ["O", "8d", 0.0074, 0.5465, 0.162], ["O", "8d", 0.06, 0.0509, 0.6087]]}}, "values": {"formation_energy_eV_per_atom": -0.848, "energy_above_hull_meV_per_atom": 77, "cohesive_energy_eV_per_atom": 3.71, "band_gap_eV": 3.98, "gap_is_direct": true, "least_direct_gap_eV": 3.98, "density_g_per_cm3": 1.93, "volume_Å3_per_atom": 9.11, "magnetic_order": "none", "dimensions_of_bonding": 0, "is_polar": false, "nearest_neighbours_Å": {"N–H": 1.02, "S–O": 1.47}, "neighbours": {"N1 and N2": "4 H at 1.02 to 1.03 Å", "H1": "1 N at 1.02 Å, facing 2 O at 2.35 Å (N–H···O 132°)", "H2": "1 N at 1.03 Å, facing 1 O at 1.75 Å (N–H···O 176°)", "H3": "1 N at 1.02 Å, facing 1 N at 3.06 Å (N–H···N 173°, beyond van der Waals contact)", "H4": "1 N at 1.02 Å, facing 2 O at 2.22 Å (N–H···O 122°)", "H5 and H6": "1 N at 1.02 Å, facing 1 O at 2.09 to 2.13 Å (N–H···O 124 to 136°)", "S1": "3 O (2 at 1.47 and 1 at 1.48 Å) and 1 S at 2.23 Å", "S2": "2 O at 1.50 Å (112° apart) and 1 S at 2.23 Å", "O1, O2 and O3": "1 S at 1.47 to 1.50 Å"}, "lowest_mixture_of_other_formulas": [{"formula": "(NH4)3(HSO4)(SO4)", "space_group": "P-1", "share_of_atoms": 0.924, "formation_energy_eV_per_atom": -0.974}, {"formula": "S", "share_of_atoms": 0.044}, {"formula": "NH4(H2SO4)(HSO4)", "space_group": "P2_1/c", "share_of_atoms": 0.022, "formation_energy_eV_per_atom": -1.121, "structure_is_from": "the Materials Project"}, {"formula": "N2", "space_group": "P4_2/mnm", "share_of_atoms": 0.01, "formation_energy_eV_per_atom": -0.047, "structure_is_from": "the Materials Project"}], "energy_above_that_mixture_meV_per_atom": 77}, "measured": ["The calculation began from the structure of COD 2106024 (Acta Crystallographica B 27, 517, 1971).", "Measured on (NH4)2S2O5 (phase not stated): formation enthalpy -299.5 kcal/mol (298 K).", "Measured on (NH4)2S2O5 (phase not stated): formation enthalpy -302.1 kcal/mol.", "Measured: volume 9.61 Å³/atom (diffraction)."], "notes_on_the_results": {"notes": ["DFT reaches this structure both by itself and after a learned potential has taken the relaxation's first steps. No distortion of lower symmetry was looked for, except any that an order of spins or orbitals brings, so the crystal may be unstable against one.", "Its volume ends 5% smaller than in the measured structure from which it began. The calculation leaves out thermal and zero-point expansion.", "The strongest bonds, judged by their lengths, form separate S₂O₅ and NH₄ groups, and the shortest contact between those is H–O at 1.75 Å. Between atoms other than H it is N–O at 2.78 Å.", "The formation energy is relative to N₂ molecules, H₂ molecules, orthorhombic S₈ and O₂ molecules.", "No moments survive from a start with parallel spins.", "The band gap is direct, at Γ."]}, "run_times": {"relaxation_and_ground_state": ["The learned potential PET-MAD, first guess at the structure, which DFT may not use (68 atoms): 37 s on 4 vCPUs (Intel Xeon).", "r²SCAN+rVV10 single point, 2 runs (68 atoms, 18 k-points, spin-polarised): 20 to 60 s each on 16 vCPUs (Intel Xeon).", "r²SCAN+rVV10 relaxation, 4 runs (68 atoms): from 10 s (60 k-points, 2 steps) to 37 s (12 k-points, 11 steps) on 16 vCPUs, summing to 82 s.", "r²SCAN+rVV10 single point with band energies, 2 runs (68 atoms, 18 k-points): 17 s (bands at 8 k-points) and 23 s (bands at 36 k-points) on 16 vCPUs (Intel Xeon).", "Together these used 56 vCPU-minutes."]}}